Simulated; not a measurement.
{"formula": "Rb3PrPm2O6", "space_group": "C2/m", "property": "relaxed structure and formation energy", "method": {"name": "r²SCAN", "program": "our DFT code", "known_error": "On compounds of trivalent lanthanides with 4f in the core in our tests, it missed measured volumes by 1.5% and five formation enthalpies by 0.1 eV per atom on average. Its competing phases and elements may have used any of our builds. Put on one zero, their energies agreed within 0.13 meV per atom in nine of ten, but about one magnetic run in fifty ended in another state."}, "notes": ["A learned potential took the relaxation's first steps, and DFT finished it. No distortion of lower symmetry was looked for, except any that an order of spins or orbitals brings, so the crystal may be unstable against one.", "The hull is built from a list of measured and predicted phases of these elements, in the same method. Most of those were relaxed by a learned potential and then loosely by DFT, which in a few left the potential's cell as it was.", "The density takes Pm's mass number as 145.", "A label such as Rb1 counts that element's sites, in the structure's order.", "Our list of phases has no other structure of this formula, so none was compared.", "Pr and Pm are calculated as trivalent, with their 4f electrons held in the core, so those moments and levels are left out. Their PAW files are pslibrary's, regenerated with an added f projector that was set by agreement with VASP.", "Holding 4f in the core leaves false steps in formation energy from one lanthanide to the next. In our tests against measurement, and relative to La₂O₃, the sesquioxides in plain r²SCAN are bound too weakly by 0.4 eV for each Pr, 0.25 for Nd and 0.1 for Sm, and too strongly by up to 0.1 for Tb to Er and 0.2 for Tm. Gd's and Lu's, with 4f in the valence, are 0.15 and 0.2 too weak on that scale. The steps are smaller in alloys. The energy above the hull mostly cancels these steps. A frozen 4f shell overstates the lanthanides' contraction. In our r²SCAN tests against measured cells, insulators' volumes were typically 2% too large with Pr or Nd and 1 to 2% too small with Dy to Tm, against 0.5% too large with Y, La or Lu. Pr's filled 4f level can really lie above the anions' bands, and narrow the gap greatly. Pr₂O₃'s measured optical gap is 3.9 eV (quoted by Boust et al., arXiv:2110.00400), while in our test HSE06 gave 5.3 with Pr's 4f shell frozen.", "Promethium has no stable isotope, so this crystal is radioactive.", "The gap in r²SCAN is usually too narrow, unless a real 4f level lies inside it."], "structure": {"cell": {"a": 6.299, "b": 10.91, "c": 6.885, "beta": 107.75}, "sites": [["Rb", "2a", 0, 0, 0], ["Rb", "4g", 0, 0.3328, 0], ["Pr", "2d", 0, 0.5, 0.5], ["Pm", "4h", 0, 0.1666, 0.5], ["O", "4i", 0.2226, 0, 0.682], ["O", "8j", 0.2297, 0.331, 0.682]], "relaxed_in": "r²SCAN", "before_relaxation": {"source": "a calculated one from the Alexandria database", "space_group": "C2/m", "cell": {"a": 6.338, "b": 10.979, "c": 6.939, "beta": 107.73}, "sites": [["Rb", "2a", 0, 0, 0], ["Rb", "4g", 0, 0.3328, 0], ["Pr", "2d", 0, 0.5, 0.5], ["Pm", "4h", 0, 0.1667, 0.5], ["O", "4i", 0.2226, 0, 0.6805], ["O", "8j", 0.2289, 0.3312, 0.6804]]}}, "values": {"formation_energy_eV_per_atom": -2.798, "energy_above_hull_meV_per_atom": 1, "band_gap_eV": 3.86, "gap_is_direct": false, "least_direct_gap_eV": 3.91, "density_g_per_cm3": 5.77, "volume_Å3_per_atom": 18.78, "magnetic_order_without_4f_moments": "none", "dimensions_of_bonding": 3, "is_polar": false, "nearest_neighbours_Å": {"Pm–O": 2.4, "Pr–O": 2.44, "Rb–O": 2.93}, "neighbours": {"Rb1": "6 O (2 at 2.94 and 4 at 2.97 Å) [RbO₆ octahedron, angles 75 to 105°]", "Rb2": "6 O (2 at 2.93 and 4 at 2.97 Å) [RbO₆ octahedron, angles 75 to 105°]", "Pr": "6 O at 2.44 Å [PrO₆ octahedron, angles 82 to 98°]", "Pm": "6 O at 2.40 Å [PmO₆ octahedron, angles 82 to 97°]", "O1": "2 Pm at 2.40 Å, 1 Pr at 2.44 Å and 3 Rb (1 at 2.94 and 2 at 2.97 Å)", "O2": "2 Pm at 2.40 Å, 1 Pr at 2.44 Å and 3 Rb (1 at 2.93 and 2 at 2.97 Å)"}, "shortest_distances_of_other_pairs_Å": {"Rb–Rb": 3.63, "Pm–Pm": 3.64, "Pr–Pm": 3.64, "Rb–Pm": 3.89, "Rb–Pr": 3.89}, "lowest_mixture_of_other_formulas": [{"formula": "RbPmO2", "space_group": "R-3m", "share_of_atoms": 0.667, "formation_energy_eV_per_atom": -2.827, "structure_is_by_analogy": true}, {"formula": "RbPrO2", "space_group": "R-3m", "share_of_atoms": 0.333, "formation_energy_eV_per_atom": -2.744, "structure_is_from": "the Materials Project"}], "energy_above_that_mixture_meV_per_atom": 1}, "notes_on_the_results": {"notes": ["Through its 6 O, Pr shares edges with 6 Pm. Through its 6 O, Pm shares edges with 3 Pr and 3 Pm. That count leaves out Rb.", "The formation energy is relative to bcc Rb, double hcp Pr, double hcp Pm and O₂ molecules.", "No moments survive from a start with parallel spins.", "The band gap is indirect, from Γ to the zone-boundary point k = (0, 1, 0). The least direct gap lies at the zone-boundary point k = (0.5, 0.5, −0.5). Here k is in the reciprocal axes of the conventional cell."]}, "run_times": {"relaxation_and_ground_state": ["The learned potential PET-OMat, first guess at the structure, which DFT may not use (12 atoms): 6 s on 4 vCPUs (AMD EPYC).", "Our DFT code, r²SCAN single point, 2 runs (12 atoms): 18 s (45 k-points, spin-polarised) and 45 s (180 k-points) on 4 vCPUs (Intel Xeon).", "Our DFT code, r²SCAN relaxation (12 atoms, 45 k-points, 6 steps): 22 s on 4 vCPUs (Intel Xeon).", "Our DFT code, r²SCAN single point with band energies (12 atoms, 45 k-points, bands at 97 k-points): 17 s on 16 vCPUs (Intel Xeon).", "Our DFT code, r²SCAN single point with band energies, 2 runs (12 atoms, 45 k-points): 27 s (bands at 30 k-points) and 32 s (bands at 48 k-points) on 4 vCPUs (Intel Xeon).", "Together these used 15 vCPU-minutes."]}}